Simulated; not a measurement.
{"material": "amorphous SiO₂/largely crystalline HfO₂ with an oxide layer of 50% Ba and 50% Po", "family": "dipole layers between amorphous silica and largely crystalline hafnia", "design": {"dopant": "Ba", "codopant": "Po", "share": 50}, "added_cations_1e14_per_cm2": {"Ba": 3.63, "Po": 3.63}, "method": "Learned potentials made this structure. NEP89 quenched the two films, and PET-MAD relaxed them, and then, with every mass set to 25 u, melted the middle of the stack at 5000 K, held it at 3200 K for 4.5 ps, cooled it to 1400 K in 9 ps and then to 100 K, and relaxed it. r²SCAN at 500 eV (PAW, Γ point, dipole correction) then relaxed it for up to 12 steps, towards 0.12 eV/Å. Atoms tagged 0 stayed where the potentials put them, and those tagged 2 moved as one body. The undoped stacks' and crystalline oxides' values were calculated beforehand in the DFT code, with the same PAW files. A threshold shift is the vacuum step of a blank, which is the same stack with a layer of HfO₂, less this stack's.", "check_against_measurements": "This method missed its check: for six elements, differences between mean shifts were 0.32 V off, where 0.25 was allowed and predicting no change gives 0.44. That supports a large change's direction, and not its size. The other quantities are unchecked. No measured shift was compared for Ba. No measured shift was compared for Po.", "limits": "There is no silicon channel, gate metal or fixed charge, and the layer was put at the interface by hand. The potentials have no explicit long-range electrostatics. PET-MAD's energies favour large dipoles more than r²SCAN's do, so it probably exaggerates differences between layers. The slab's free faces can set its gap. The melt's height is fixed by an assumed volume for each oxide, which the added thickness mostly repeats.", "note": "This is one small glass. Its step scatters from glass to glass by 0.6 to 1.2 V, depending on the layer, so only the mean of many is a prediction. A state's shares are as the DFT code divides it among the atoms, and another division would give other shares.", "zero_of_the_shifts": "The blank only adds HfO₂ to HfO₂, which should shift nothing, yet its vacuum step lies 0.26 ± 0.05 V from that of the stack with no layer, for an unknown cause. So the zero of these shifts is unsure by about that much, and those from the blank were mostly more negative than the measured ones.", "threshold_shift_of_all_cells_V": {"mean": -1.152, "standard_error": 0.073, "cells": 127, "mean_from_the_stack_with_no_layer": -0.888}, "r2SCAN": {"vacuum_step_hafnia_less_silica_eV": 0.043, "slab_gap_eV": 3.492, "highest_filled_state_shares": {"O": 0.84, "Si": 0.0, "Hf": 0.05, "Po": 0.1, "Ba": 0.0}, "lowest_empty_state_shares": {"O": 0.49, "Si": 0.03, "Hf": 0.01, "Po": 0.42, "Ba": 0.06}, "threshold_shift_V": -0.927, "largest_force_left_eV_per_angstrom": 0.076, "dopants": {"Ba": {"effective_coordination_number": 5.7, "oxygen_bond_angstrom": 2.711, "share_of_its_oxygens_on_Si": 0.79, "share_of_its_oxygens_on_Hf": 0.21}, "Po": {"effective_coordination_number": 3.87, "oxygen_bond_angstrom": 2.116, "share_of_its_oxygens_on_Si": 0.28, "share_of_its_oxygens_on_Hf": 0.67}}, "Si_O_Si_bridges": 40, "oxygens_on_one_Si": 15, "O_O_bonds": 0}, "structure_from_the_learned_potentials": {"cell_angstrom": [10.5, 10.5, 30.0], "elements": "O Si O O O O Si O O O Si O O Si O O Si Si Si O O Si O O O Si Si O Si O O O Si O O Si Si O O Si O Si O Si O O O O Si Si O O Si O O Si O O Si O O O O O O O Si O O O Si O O O Hf O O O O O Hf O O Hf O O Hf O O O Hf O O O Hf O O O Hf O Hf O O O O O O O O O O O Hf O O Hf Hf Hf O O Hf O O Hf Hf Hf Hf Hf Hf Hf O O O Hf Hf Hf O O O O O O Hf O Po O Ba Po O O O O Ba Ba O O Po O O Po O O O Ba", "tags": "01001000101100110111010010110011010010011000100000010010000101110110111111221222111211221221211221211122211212222211212222212122211111112111121211111111111111111111", "positions_angstrom": [[7.891, 5.193, 6.546], [9.302, 1.513, 10.802], [6.822, 0.282, 8.276], [1.609, 0.13, 8.227], [2.054, 1.367, 10.414], [0.536, 1.276, 6.105], [8.693, 3.921, 7.21], [8.406, 7.182, 8.248], [3.504, 6.439, 16.406], [0.491, 7.145, 8.14], [8.418, 4.927, 10.247], [7.89, 1.903, 10.066], [2.058, 3.404, 5.596], [9.74, 7.282, 9.186], [9.586, 6.126, 10.288], [7.198, 9.004, 10.033], [4.563, 2.6, 8.485], [8.407, 6.646, 16.86], [3.038, 10.42, 15.679], [6.886, 5.437, 10.167], [5.439, 8.671, 7.979], [8.502, 9.104, 10.963], [3.94, 5.146, 5.458], [1.858, 6.798, 5.867], [2.86, 1.428, 14.972], [4.308, 0.776, 6.156], [5.644, 5.584, 11.214], [3.166, 9.228, 12.123], [6.03, 9.64, 9.13], [7.02, 7.79, 6.073], [5.863, 9.637, 12.439], [4.253, 1.121, 11.971], [7.302, 1.797, 8.542], [9.788, 8.618, 10.09], [4.41, 7.724, 5.712], [0.564, 7.515, 6.544], [6.511, 8.149, 12.693], [9.622, 7.086, 5.916], [4.414, 2.258, 5.408], [3.288, 2.117, 11.157], [8.983, 0.041, 11.498], [1.221, 1.483, 9.029], [6.127, 2.892, 8.583], [3.434, 6.524, 6.194], [5.283, 4.037, 15.764], [3.928, 3.719, 7.53], [5.436, 10.142, 5.799], [4.317, 1.161, 7.748], [8.194, 6.815, 6.667], [3.628, 3.622, 5.941], [8.135, 2.38, 7.258], [1.846, 5.161, 9.638], [0.884, 2.815, 6.526], [3.536, 6.479, 7.803], [10.179, 1.371, 9.419], [1.424, 10.497, 6.605], [8.848, 4.271, 8.771], [2.868, 0.084, 5.868], [5.616, 8.594, 6.363], [8.646, 4.298, 11.682], [0.703, 9.109, 6.286], [5.661, 7.131, 11.768], [2.67, 3.044, 12.287], [4.803, 10.036, 10.073], [10.112, 3.799, 6.437], [4.014, 2.872, 9.948], [3.213, 5.624, 9.125], [1.507, 2.741, 8.042], [4.385, 5.65, 10.163], [8.104, 8.207, 12.271], [4.455, 10.016, 11.678], [3.011, 10.405, 17.288], [0.543, 7.393, 17.746], [5.522, 1.478, 18.528], [10.162, 0.746, 23.063], [8.415, 10.13, 22.776], [8.582, 9.065, 19.142], [6.663, 9.808, 24.588], [8.413, 7.406, 22.584], [8.41, 2.156, 22.577], [9.764, 2.269, 17.539], [4.681, 9.97, 19.776], [10.132, 1.345, 21.003], [4.912, 8.66, 24.165], [9.699, 3.31, 19.395], [8.714, 8.197, 16.456], [1.411, 8.662, 24.169], [1.411, 4.884, 22.779], [9.506, 5.688, 16.103], [4.911, 10.131, 22.774], [8.411, 3.407, 24.163], [6.759, 0.83, 20.951], [8.412, 4.881, 22.776], [3.522, 6.086, 20.956], [8.247, 2.323, 20.468], [3.163, 2.115, 24.532], [3.166, 7.366, 24.541], [6.64, 6.061, 20.974], [6.662, 5.995, 23.068], [2.839, 8.349, 19.989], [9.956, 9.213, 17.695], [6.635, 8.604, 20.51], [4.91, 4.883, 22.777], [6.658, 7.367, 24.536], [6.661, 2.115, 24.53], [10.11, 6.623, 20.771], [3.761, 3.369, 20.205], [4.908, 7.408, 22.581], [5.07, 6.688, 18.94], [4.91, 2.157, 22.576], [10.158, 2.114, 24.535], [1.411, 10.132, 22.776], [3.161, 0.746, 23.062], [1.408, 7.41, 22.586], [9.971, 0.444, 16.761], [6.752, 10.158, 19.153], [8.413, 8.66, 24.167], [5.185, 5.856, 17.088], [3.16, 9.808, 24.589], [1.408, 2.159, 22.579], [4.91, 3.407, 24.162], [10.163, 9.806, 24.592], [10.159, 7.364, 24.545], [4.716, 7.899, 20.511], [10.161, 5.997, 23.07], [1.238, 7.133, 19.682], [1.41, 3.41, 24.165], [6.664, 0.744, 23.061], [3.16, 5.998, 23.069], [8.199, 7.275, 20.263], [5.482, 4.258, 18.255], [8.113, 1.287, 18.742], [2.927, 0.991, 20.843], [2.553, 10.239, 19.19], [6.25, 2.689, 17.1], [5.077, 4.865, 20.173], [6.661, 4.556, 24.59], [6.465, 3.331, 20.54], [1.236, 1.463, 18.75], [0.586, 3.505, 16.767], [8.129, 3.045, 16.632], [10.161, 4.555, 24.592], [4.874, 1.755, 20.42], [3.16, 4.556, 24.592], [3.907, 3.19, 14.194], [0.77, 9.27, 19.266], [1.086, 0.233, 13.032], [6.449, 9.869, 15.453], [8.277, 6.433, 18.472], [10.168, 2.211, 11.924], [5.502, 4.614, 12.473], [1.613, 5.353, 18.745], [3.489, 7.404, 14.061], [7.651, 4.525, 14.229], [6.264, 7.788, 14.222], [4.444, 9.672, 15.146], [1.146, 2.676, 20.347], [1.93, 9.463, 15.013], [2.559, 4.609, 14.416], [1.14, 5.49, 16.737], [6.24, 9.379, 17.363], [5.973, 1.388, 15.616], [6.961, 6.204, 16.237], [0.701, 4.596, 11.95]]}, "structure_after_r2SCAN": {"cell_angstrom": [10.5, 10.5, 30.0], "elements": "O Si O O O O Si O O O Si O O Si O O Si Si Si O O Si O O O Si Si O Si O O O Si O O Si Si O O Si O Si O Si O O O O Si Si O O Si O O Si O O Si O O O O O O O Si O O O Si O O O Hf O O O O O Hf O O Hf O O Hf O O O Hf O O O Hf O O O Hf O Hf O O O O O O O O O O O Hf O O Hf Hf Hf O O Hf O O Hf Hf Hf Hf Hf Hf Hf O O O Hf Hf Hf O O O O O O Hf O Po O Ba Po O O O O Ba Ba O O Po O O Po O O O Ba", "tags": "01001000101100110111010010110011010010011000100000010010000101110110111111221222111211221221211221211122211212222211212222212122211111112111121211111111111111111111", "positions_angstrom": [[7.891, 5.193, 6.546], [9.308, 1.528, 10.783], [6.822, 0.282, 8.276], [1.609, 0.13, 8.227], [2.064, 1.408, 10.409], [0.536, 1.276, 6.105], [8.693, 3.921, 7.21], [8.406, 7.182, 8.248], [3.612, 6.627, 16.402], [0.491, 7.145, 8.14], [8.426, 4.934, 10.248], [7.893, 1.921, 10.06], [2.058, 3.404, 5.596], [9.74, 7.282, 9.186], [9.6, 6.124, 10.281], [7.203, 9.018, 10.034], [4.563, 2.6, 8.485], [8.622, 7.02, 16.837], [3.133, 10.696, 15.678], [6.891, 5.446, 10.154], [5.439, 8.671, 7.979], [8.503, 9.129, 10.972], [3.94, 5.146, 5.458], [1.858, 6.798, 5.867], [2.989, 1.665, 14.923], [4.308, 0.776, 6.156], [5.652, 5.636, 11.195], [3.149, 9.354, 12.113], [6.03, 9.64, 9.13], [7.02, 7.79, 6.073], [5.859, 9.692, 12.416], [4.312, 1.207, 11.921], [7.302, 1.797, 8.542], [9.775, 8.621, 10.089], [4.41, 7.724, 5.712], [0.564, 7.515, 6.544], [6.491, 8.207, 12.707], [9.622, 7.086, 5.916], [4.414, 2.258, 5.408], [3.287, 2.18, 11.153], [8.978, 0.071, 11.499], [1.221, 1.483, 9.029], [6.127, 2.892, 8.583], [3.434, 6.524, 6.194], [5.474, 4.304, 15.643], [3.928, 3.719, 7.53], [5.436, 10.142, 5.799], [4.317, 1.161, 7.748], [8.194, 6.815, 6.667], [3.628, 3.622, 5.941], [8.135, 2.38, 7.258], [1.839, 5.189, 9.665], [0.884, 2.815, 6.526], [3.536, 6.479, 7.803], [10.175, 1.347, 9.401], [1.424, 10.497, 6.605], [8.848, 4.271, 8.771], [2.868, 0.084, 5.868], [5.616, 8.594, 6.363], [8.647, 4.34, 11.696], [0.703, 9.109, 6.286], [5.697, 7.171, 11.752], [2.683, 3.086, 12.298], [4.798, 10.054, 10.052], [10.112, 3.799, 6.437], [4.0, 2.927, 9.931], [3.198, 5.669, 9.147], [1.507, 2.741, 8.042], [4.386, 5.726, 10.163], [8.096, 8.249, 12.288], [4.46, 10.098, 11.658], [3.14, 10.732, 17.278], [0.815, 7.76, 17.787], [5.637, 1.871, 18.44], [10.304, 1.257, 22.959], [8.556, 10.64, 22.672], [8.756, 9.532, 19.065], [6.804, 10.318, 24.484], [8.555, 7.917, 22.48], [8.551, 2.667, 22.473], [9.947, 2.648, 17.44], [4.852, 10.401, 19.709], [10.266, 1.842, 20.887], [5.053, 9.171, 24.061], [9.853, 3.752, 19.259], [8.951, 8.56, 16.409], [1.552, 9.173, 24.065], [1.552, 5.394, 22.675], [9.723, 6.058, 16.102], [5.053, 10.641, 22.67], [8.552, 3.918, 24.059], [6.93, 1.302, 20.834], [8.554, 5.392, 22.673], [3.625, 6.543, 20.835], [8.398, 2.802, 20.364], [3.304, 2.626, 24.428], [3.308, 7.877, 24.437], [6.748, 6.579, 20.866], [6.803, 6.506, 22.964], [3.037, 8.793, 19.935], [10.192, 9.561, 17.673], [6.809, 9.077, 20.424], [5.051, 5.393, 22.673], [6.8, 7.878, 24.432], [6.802, 2.626, 24.426], [10.27, 7.047, 20.73], [3.903, 3.81, 20.077], [5.049, 7.918, 22.477], [5.218, 7.07, 18.806], [5.051, 2.667, 22.473], [10.299, 2.624, 24.432], [1.552, 10.642, 22.672], [3.302, 1.257, 22.958], [1.55, 7.92, 22.482], [10.178, 0.797, 16.738], [6.899, 10.6, 19.059], [8.554, 9.17, 24.063], [5.374, 6.178, 17.001], [3.302, 10.319, 24.485], [1.549, 2.669, 22.475], [5.052, 3.918, 24.058], [10.305, 10.317, 24.488], [10.3, 7.875, 24.441], [4.918, 8.33, 20.4], [10.302, 6.508, 22.966], [1.483, 7.496, 19.749], [1.551, 3.92, 24.061], [6.805, 1.255, 22.957], [3.302, 6.508, 22.965], [8.378, 7.763, 20.21], [5.704, 4.613, 18.159], [8.167, 1.818, 18.568], [3.097, 1.452, 20.775], [2.687, 10.66, 19.183], [6.494, 3.008, 17.036], [5.231, 5.295, 20.072], [6.802, 5.066, 24.486], [6.622, 3.809, 20.466], [1.411, 1.894, 18.696], [0.814, 3.822, 16.659], [8.345, 3.407, 16.426], [10.302, 5.065, 24.489], [5.022, 2.193, 20.333], [3.301, 5.066, 24.488], [4.051, 3.472, 14.118], [0.926, 9.664, 19.305], [1.148, 0.497, 13.154], [6.514, 10.127, 15.405], [8.503, 6.857, 18.451], [10.18, 2.275, 11.865], [5.485, 4.65, 12.44], [1.708, 5.642, 18.811], [3.441, 7.642, 14.106], [7.771, 4.889, 14.239], [6.224, 7.874, 14.228], [4.531, 9.928, 15.138], [1.303, 3.156, 20.234], [2.01, 9.697, 15.086], [2.728, 4.905, 14.251], [1.309, 5.829, 16.802], [6.407, 9.708, 17.31], [6.23, 1.637, 15.578], [7.185, 6.544, 16.232], [0.735, 4.673, 12.013]]}, "run_times": ["melt and quench of 2 cells with the learned potential PET-MAD, 64 runs (164 atoms): 2,503 to 6,316 s each on 4 vCPUs (AMD EPYC, Intel Xeon).", "r²SCAN relaxation, 127 runs (164 atoms): 469 to 2,619 s each on 16 vCPUs (AMD EPYC, Intel Xeon).", "HSE06 single point, 4 runs (164 atoms): 750 to 1,124 s each on 16 vCPUs (AMD EPYC, Intel Xeon)."]}